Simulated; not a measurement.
{"material": "amorphous SiO₂/largely crystalline HfO₂ with an oxide layer of Eu", "family": "dipole layers between amorphous silica and largely crystalline hafnia", "design": {"dopant": "Eu", "codopant": null, "share": 50}, "added_cations_1e14_per_cm2": {"Eu": 7.26}, "method": "Learned potentials made this structure. NEP89 quenched the two films, and PET-MAD relaxed them, and then, with every mass set to 25 u, melted the middle of the stack at 5000 K, held it at 3200 K for 4.5 ps, cooled it to 1400 K in 9 ps and then to 100 K, and relaxed it. r²SCAN in VASP at 420 eV (PAW, Γ point, dipole correction) then relaxed it for up to 12 steps, towards 0.12 eV/Å. Atoms tagged 0 stayed where the potentials put them, and those tagged 2 moved as one body. A threshold shift is the vacuum step of a blank, which is the same stack with a layer of HfO₂, less this stack's. The learned potential is poor for open 4f shells, so it melted Y in place of Eu, and only the DFT relaxation tells the two apart. There Eu is trivalent, with its 4f electrons held in the core, so their levels are left out of the gap. Our DFT code has no PAW file of Eu, Gd or Yb with 4f in the core, so VASP calculated these cells. The undoped ones are our DFT code's.", "check_against_measurements": "This method missed its check: for six elements, differences between mean shifts were 0.32 V off, where 0.25 was allowed and predicting no change gives 0.44. That supports a large change's direction, and not its size. The other quantities are unchecked. No measured shift was compared for Eu.", "limits": "There is no silicon channel, gate metal or fixed charge, and the layer was put at the interface by hand. The potentials have no explicit long-range electrostatics. PET-MAD's energies favour large dipoles more than r²SCAN's do, so it probably exaggerates differences between layers. The slab's free faces can set its gap. The melt's height is fixed by an assumed volume for each oxide, which the added thickness mostly repeats.", "note": "This is one small glass. Its step scatters from glass to glass by 0.6 to 1.2 V, depending on the layer, so only the mean of many is a prediction. A state's shares are of its weight inside VASP's PAW spheres, and another division would give other shares.", "zero_of_the_shifts": "The blank only adds HfO₂ to HfO₂, which should shift nothing, yet its vacuum step lies 0.26 ± 0.05 V from that of the stack with no layer, for an unknown cause. So the zero of these shifts is unsure by about that much, and those from the blank were mostly more negative than the measured ones.", "threshold_shift_of_all_cells_V": {"mean": -0.406, "standard_error": 0.071, "cells": 128, "mean_from_the_stack_with_no_layer": -0.141}, "r2SCAN": {"vacuum_step_hafnia_less_silica_eV": -0.51, "slab_gap_eV": 4.074, "highest_filled_state_shares": {"O": 0.95, "Si": 0.0, "Hf": 0.05, "Eu": 0.0}, "lowest_empty_state_shares": {"O": 0.21, "Si": 0.03, "Hf": 0.17, "Eu": 0.59}, "threshold_shift_V": -0.661, "largest_force_left_eV_per_angstrom": 0.2, "dopants": {"Eu": {"effective_coordination_number": 5.13, "oxygen_bond_angstrom": 2.29, "share_of_its_oxygens_on_Si": 0.3, "share_of_its_oxygens_on_Hf": 0.76}}, "Si_O_Si_bridges": 44, "oxygens_on_one_Si": 8, "O_O_bonds": 0}, "structure_from_the_learned_potentials": {"cell_angstrom": [10.5, 10.5, 29.0], "elements": "O O O O O Si Si O O O O O O O Si O O Si O O O Si Si Si Si O O Si O O O Si O Si O O O O O O O Si O O O Si O Si O O Si Si O O Si O Si O O Si Si O O O Si O Si O O Si O Si Hf Hf Hf Hf Hf O O O O Hf O O Hf O Hf Hf Hf O O O O Hf O Hf O O O O O O O O O O O O O O O Hf Hf O Hf O Hf O O O Hf O Hf O O O O Hf O Hf O Hf Hf Hf O O O O O O O O O Hf Eu O Eu Eu O Eu Eu Eu O O O O O O Eu Eu O O O O", "tags": "11101111001111100001111010001011000001101101100001000001001011000110000121212121212221212211122211122221221121121221221211112211111121221221221111111111111111111111", "positions_angstrom": [[4.897, 7.227, 11.844], [3.094, 7.231, 10.081], [1.994, 4.526, 10.063], [6.349, 4.383, 5.716], [7.222, 8.656, 9.492], [3.605, 7.105, 12.856], [3.06, 4.608, 11.291], [4.439, 5.03, 10.557], [3.03, 7.819, 6.069], [0.044, 4.913, 8.447], [10.159, 0.449, 9.86], [0.114, 7.382, 15.74], [8.076, 1.442, 11.395], [8.315, 6.729, 11.343], [2.309, 9.9, 12.031], [4.617, 9.996, 6.237], [5.6, 1.878, 5.723], [1.66, 4.864, 8.503], [2.139, 3.711, 7.471], [2.749, 5.732, 12.457], [8.036, 9.258, 11.914], [6.898, 2.601, 11.387], [2.486, 8.592, 9.34], [7.954, 4.515, 5.981], [4.654, 6.628, 10.316], [3.749, 8.804, 8.418], [10.024, 2.492, 7.402], [2.183, 3.877, 5.85], [6.468, 2.911, 9.871], [4.959, 3.397, 7.796], [8.238, 8.94, 17.12], [10.453, 2.416, 13.675], [3.728, 3.622, 5.42], [8.817, 10.15, 6.117], [9.662, 0.844, 5.385], [1.021, 2.878, 5.255], [1.15, 9.013, 8.415], [5.656, 1.758, 12.131], [5.837, 6.667, 9.231], [2.187, 6.271, 7.908], [9.256, 1.46, 14.313], [4.068, 1.84, 11.634], [5.723, 0.973, 8.195], [9.697, 8.391, 9.909], [2.416, 9.73, 10.45], [6.803, 7.678, 8.268], [1.872, 5.429, 5.442], [10.202, 9.527, 8.899], [5.679, 7.827, 7.099], [3.412, 0.561, 12.35], [5.149, 3.364, 6.168], [10.038, 2.383, 5.774], [9.385, 9.998, 7.618], [8.171, 4.303, 7.596], [5.798, 0.552, 6.613], [4.087, 1.897, 9.999], [9.48, 3.697, 8.344], [8.848, 3.365, 5.235], [10.434, 2.265, 12.011], [4.233, 8.568, 6.904], [8.276, 8.223, 10.733], [9.308, 3.018, 9.8], [7.244, 10.468, 6.234], [8.555, 5.945, 5.464], [9.135, 7.288, 6.184], [3.296, 3.204, 12.07], [5.276, 2.319, 8.96], [8.223, 7.359, 7.542], [0.26, 7.228, 6.361], [1.817, 6.752, 6.397], [8.934, 8.699, 5.382], [9.602, 1.692, 10.736], [0.85, 1.427, 23.329], [4.374, 8.752, 15.737], [3.445, 3.177, 22.244], [8.469, 8.547, 19.108], [8.693, 6.677, 22.221], [4.033, 6.609, 20.084], [2.328, 4.925, 21.949], [0.23, 8.91, 18.62], [7.573, 4.928, 21.936], [8.943, 0.334, 16.136], [4.816, 3.181, 23.718], [7.258, 10.171, 23.754], [6.11, 1.425, 23.34], [8.59, 10.33, 20.055], [3.446, 6.678, 22.241], [5.238, 4.811, 19.704], [8.691, 10.176, 22.22], [2.002, 3.174, 23.765], [2.077, 6.298, 16.933], [8.748, 9.312, 14.602], [0.851, 10.181, 12.55], [6.11, 4.926, 23.338], [10.06, 3.176, 23.696], [0.854, 4.924, 23.331], [0.751, 4.655, 18.924], [6.964, 5.275, 18.925], [3.471, 3.242, 20.115], [4.855, 1.433, 21.759], [4.855, 8.427, 21.757], [7.259, 6.677, 23.752], [2.001, 6.677, 23.758], [6.004, 0.662, 18.469], [7.574, 8.426, 21.933], [10.102, 1.43, 21.739], [6.506, 8.345, 19.224], [6.013, 2.874, 19.886], [10.103, 8.431, 21.741], [3.955, 6.971, 14.429], [1.492, 1.786, 18.346], [6.112, 8.424, 23.336], [7.446, 7.925, 15.495], [7.258, 3.178, 23.754], [0.854, 8.428, 23.329], [5.794, 7.065, 16.399], [3.443, 10.18, 22.241], [4.814, 10.18, 23.713], [7.207, 2.787, 17.438], [1.999, 10.177, 23.762], [2.339, 3.632, 18.388], [8.934, 6.797, 20.011], [4.507, 1.49, 19.565], [7.052, 0.804, 15.519], [10.061, 6.678, 23.695], [4.814, 6.678, 23.717], [5.382, 3.648, 15.679], [4.607, 8.404, 19.504], [0.413, 10.339, 16.106], [1.45, 8.157, 17.105], [8.807, 3.142, 20.067], [9.341, 4.947, 19.351], [8.691, 3.178, 22.221], [7.624, 1.775, 19.111], [2.327, 1.429, 21.946], [10.102, 4.925, 21.743], [3.62, 8.548, 17.699], [2.329, 8.43, 21.948], [4.853, 4.931, 21.758], [4.317, 0.311, 15.766], [10.058, 10.182, 23.695], [7.574, 1.426, 21.943], [4.191, 4.744, 18.027], [5.623, 1.806, 16.501], [8.549, 5.319, 12.902], [7.272, 3.832, 12.284], [0.429, 9.053, 14.28], [2.213, 1.266, 16.12], [3.68, 10.181, 20.085], [0.299, 5.182, 16.016], [7.347, 0.084, 13.347], [3.809, 5.236, 15.943], [9.133, 5.051, 17.352], [10.138, 4.042, 14.013], [2.386, 8.971, 15.466], [7.981, 6.101, 14.873], [3.914, 2.063, 17.715], [2.12, 3.737, 16.349], [0.255, 0.485, 19.469], [7.011, 4.893, 16.768], [1.343, 1.99, 14.337], [6.054, 8.953, 14.507], [9.221, 1.121, 17.958], [2.685, 8.454, 12.755]]}, "structure_after_r2SCAN": {"cell_angstrom": [10.5, 10.5, 29.0], "elements": "O O O O O Si Si O O O O O O O Si O O Si O O O Si Si Si Si O O Si O O O Si O Si O O O O O O O Si O O O Si O Si O O Si Si O O Si O Si O O Si Si O O O Si O Si O O Si O Si Hf Hf Hf Hf Hf O O O O Hf O O Hf O Hf Hf Hf O O O O Hf O Hf O O O O O O O O O O O O O O O Hf Hf O Hf O Hf O O O Hf O Hf O O O O Hf O Hf O Hf Hf Hf O O O O O O O O O Hf Eu O Eu Eu O Eu Eu Eu O O O O O O Eu Eu O O O O", "tags": "11101111001111100001111010001011000001101101100001000001001011000110000121212121212221212211122211122221221121121221221211112211111121221221221111111111111111111111", "positions_angstrom": [[4.868, 7.268, 11.828], [3.068, 7.24, 10.074], [1.988, 4.525, 10.06], [6.349, 4.383, 5.716], [7.22, 8.695, 9.464], [3.555, 7.163, 12.816], [3.05, 4.627, 11.287], [4.43, 5.053, 10.556], [3.03, 7.819, 6.069], [0.044, 4.913, 8.447], [10.144, 0.453, 9.834], [0.064, 7.406, 15.604], [8.04, 1.429, 11.342], [8.253, 6.699, 11.217], [2.281, 9.946, 11.957], [4.617, 9.996, 6.237], [5.6, 1.878, 5.723], [1.66, 4.864, 8.503], [2.139, 3.711, 7.471], [2.724, 5.763, 12.437], [8.104, 9.234, 11.911], [6.876, 2.593, 11.369], [2.484, 8.608, 9.331], [7.954, 4.515, 5.981], [4.639, 6.651, 10.308], [3.749, 8.804, 8.418], [10.024, 2.492, 7.402], [2.183, 3.877, 5.85], [6.449, 2.923, 9.86], [4.959, 3.397, 7.796], [8.13, 8.975, 17.096], [10.421, 2.377, 13.657], [3.728, 3.622, 5.42], [8.817, 10.15, 6.117], [9.662, 0.844, 5.385], [1.021, 2.878, 5.255], [1.15, 9.013, 8.415], [5.621, 1.756, 12.092], [5.831, 6.69, 9.236], [2.187, 6.271, 7.908], [9.262, 1.375, 14.287], [4.037, 1.859, 11.621], [5.723, 0.973, 8.195], [9.702, 8.378, 9.889], [2.494, 9.794, 10.387], [6.803, 7.678, 8.268], [1.872, 5.429, 5.442], [10.202, 9.527, 8.899], [5.679, 7.827, 7.099], [3.383, 0.586, 12.341], [5.149, 3.364, 6.168], [10.038, 2.383, 5.774], [9.385, 9.998, 7.618], [8.171, 4.303, 7.596], [5.798, 0.552, 6.613], [4.056, 1.923, 9.984], [9.48, 3.697, 8.344], [8.848, 3.365, 5.235], [10.38, 2.279, 11.993], [4.233, 8.568, 6.904], [8.273, 8.224, 10.701], [9.293, 3.018, 9.79], [7.244, 10.468, 6.234], [8.555, 5.945, 5.464], [9.135, 7.288, 6.184], [3.288, 3.229, 12.073], [5.261, 2.318, 8.958], [8.223, 7.359, 7.542], [0.26, 7.228, 6.361], [1.817, 6.752, 6.397], [8.934, 8.699, 5.382], [9.573, 1.683, 10.719], [0.716, 1.507, 23.236], [4.3, 8.777, 15.716], [3.31, 3.258, 22.151], [8.334, 8.598, 19.07], [8.559, 6.757, 22.127], [3.905, 6.684, 19.991], [2.194, 5.006, 21.855], [0.115, 8.892, 18.547], [7.439, 5.008, 21.843], [8.856, 0.312, 16.156], [4.681, 3.262, 23.624], [7.123, 10.252, 23.661], [5.975, 1.506, 23.247], [8.452, 10.386, 19.982], [3.311, 6.759, 22.148], [5.084, 4.866, 19.636], [8.557, 10.257, 22.126], [1.868, 3.255, 23.672], [1.985, 6.356, 16.893], [8.634, 9.319, 14.612], [0.795, 10.229, 12.36], [5.976, 5.007, 23.244], [9.926, 3.257, 23.602], [0.72, 5.005, 23.237], [0.537, 4.611, 18.681], [6.836, 5.314, 18.945], [3.343, 3.33, 20.026], [4.72, 1.514, 21.665], [4.721, 8.508, 21.664], [7.124, 6.758, 23.658], [1.866, 6.758, 23.664], [5.902, 0.704, 18.458], [7.44, 8.507, 21.84], [9.968, 1.511, 21.646], [6.379, 8.405, 19.164], [5.885, 2.938, 19.811], [9.968, 8.511, 21.648], [3.892, 7.06, 14.384], [1.434, 1.82, 18.29], [5.977, 8.505, 23.242], [7.35, 7.954, 15.458], [7.124, 3.258, 23.66], [0.72, 8.508, 23.235], [5.694, 7.187, 16.392], [3.309, 10.26, 22.147], [4.68, 10.26, 23.619], [7.102, 2.834, 17.407], [1.865, 10.258, 23.668], [2.228, 3.659, 18.292], [8.8, 6.862, 19.962], [4.402, 1.56, 19.499], [7.016, 0.845, 15.518], [9.927, 6.758, 23.602], [4.68, 6.759, 23.624], [5.255, 3.591, 15.566], [4.484, 8.48, 19.44], [0.318, 10.287, 16.151], [1.334, 8.217, 17.008], [8.662, 3.219, 19.998], [9.156, 5.022, 19.292], [8.557, 3.258, 22.128], [7.514, 1.822, 19.078], [2.192, 1.51, 21.852], [9.968, 5.006, 21.65], [3.477, 8.622, 17.656], [2.195, 8.511, 21.854], [4.718, 5.012, 21.664], [4.325, 0.305, 15.756], [9.924, 10.263, 23.601], [7.439, 1.507, 21.849], [4.125, 4.79, 17.905], [5.558, 1.83, 16.468], [8.527, 5.334, 12.872], [7.228, 3.798, 12.307], [0.323, 9.155, 14.166], [2.186, 1.187, 16.084], [3.542, 10.258, 20.013], [0.158, 5.192, 16.081], [7.243, 0.098, 13.323], [3.641, 5.197, 15.778], [8.898, 5.294, 17.342], [10.097, 3.982, 14.026], [2.323, 9.076, 15.402], [7.836, 6.134, 14.809], [3.841, 2.134, 17.652], [2.009, 3.723, 16.273], [0.213, 0.484, 19.458], [6.789, 4.968, 16.733], [1.332, 1.907, 14.243], [5.973, 8.976, 14.458], [9.12, 1.183, 17.923], [2.622, 8.492, 12.672]]}, "run_times": ["melt and quench of 2 cells with the learned potential PET-MAD, 64 runs (164 atoms): 2,331 to 5,099 s each on 4 vCPUs (AMD EPYC, Intel Xeon).", "r²SCAN relaxation in VASP, 128 runs (164 atoms): 930 to 4,250 s each on 16 vCPUs (AMD EPYC, Intel Xeon).", "HSE06 single point in VASP, 4 runs (164 atoms): 1,273 to 1,551 s each on 16 vCPUs (AMD EPYC)."]}